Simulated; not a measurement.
{"formula": "GdTaO4", "space_group": "C2/c", "property": "barrier to an ion's migration", "of": {"ion": "O", "charge": -2, "mechanism": "vacancy", "path": "the easiest that leads in all three directions"}, "method": {"name": "r²SCAN in a supercell, on paths from nudged elastic bands in the learned potential PET-OMat", "program": "The DFT code, with UPET 0.3.1 and ASE 3.30 for the paths", "known_error": "For doubly charged ions in magnets we have compared only two barriers with measurements, and r²SCAN+U was within the measured range for Co in CoO, and 0.4 eV above it for Ni in NiO, where half of that came from a saddle that ended in a higher electronic state."}, "notes": ["The barrier is the least energy, above the lowest form of one isolated vacancy, at which the hops that were found join into one network in three directions. The energy to make the vacancy, its binding to other defects, and zero-point motion are left out.", "The supercell has 72 atoms and repeats every 10.2 Å, with the crystal's lattice held. The vacancy is made by removing O²⁻, against a uniform background charge, so no polaron goes with it.", "The potential's own figures come from structures that the learned potential PET-OMat relaxed and DFT didn't. The potential was trained on PBE, and has no notion of charge.", "Within one search, any second potential only recalculates the energies, with no atom moved, and its figures aren't given here.", "An element's sites are numbered in the order in which the structure lists them.", "The search follows a limited number of forms and hops, and can miss a lower path.", "Fixed settings of the search for hops, unless a run says otherwise: BFGS relaxes the defect's forms to 0.015 eV/Å or for 150 steps, whichever comes first. Each hop is first relaxed halfway along, in up to 5 of the roomiest ways past the atoms in between. Only hops that may bear on a barrier, and a few more, get a band, by one of those ways. Another way gets one only if its middle lies below that band's top, so a lower way can be missed. A band starts with 5 to 9 images between its ends, and has springs of 1 eV/Å² and the improved tangent. FIRE moves it to 0.3 eV/Å or for 25 steps, and then, with its top image climbing and looser limits for the others, to 0.04 eV/Å or for 80 steps. A band that passes a resting place is split there. A top image that hasn't settled is then moved on its own, by BFGS. A hop is given up if its ends relax to other places, if over 0.12 eV/Å is left on its top image, or if an atom jumps over 2.2 Å between images. In a larger cell BFGS relaxes each form and saddle to 0.01 eV/Å or for 110 steps, with a saddle kept from moving along its band. Any band still running 120 minutes into the search is stopped, and so is any relaxation at 180 minutes.", "Fixed settings of DFT's correction of a hop: it takes up to 10 quasi-Newton steps, which start from the potential's force constants and move no atom over 0.2 Å. They end once the next is predicted to change the energy by under 0.02 eV, or 0.06 after the last that is allowed, and that change is added. A saddle whose first forces reach 0.15 eV/Å (rms) is also tested by a step off it, if any step is left.", "The values leave out spin–orbit coupling.", "The remaining notes are on the crystal's structure and ground state.", "In a wide-gap oxide of Ti, V, Nb, Ta, Mo or W, the gap in r²SCAN is typically 0 to 15% below the measured edge of absorption, by our tests.", "r²SCAN can choose the wrong magnetic order, or give one to a crystal that really has none."], "caution": "Some of these results are doubtful; see the notes after them.", "structure": {"cell": {"a": 7.053, "b": 11.089, "c": 5.087, "beta": 130.35}, "sites": [["Gd", "4e", 0, 0.1317, 0.25], ["Ta", "4e", 0, 0.6006, 0.25], ["O", "8f", 0.1547, 0.2916, 0.6608], ["O", "8f", 0.2394, 0.4685, 0.2074]], "relaxed_in": "r²SCAN", "starting_structure": "a calculated one from the Materials Project"}, "values": {"barrier_in_all_three_directions_eV": 1.03, "hops_calculated_in_DFT": [{"between": "O1 and O1", "length_Å": 2.93, "saddle_above_the_lowest_form_eV": 0.64}, {"between": "O1 and O1", "length_Å": 2.86, "direction": "along [2 0 −1]", "saddle_above_the_lowest_form_eV": 0.64}, {"between": "O2 and O2", "length_Å": 2.67, "saddle_above_the_lowest_form_eV": 0.65}, {"between": "O2 and O2", "length_Å": 2.64, "direction": "in the bc plane", "saddle_above_the_lowest_form_eV": 0.8}, {"between": "O1 and O2", "length_Å": 2.7, "saddle_above_the_lowest_form_eV": 1.03}, {"between": "O1 and O2", "length_Å": 2.89, "saddle_above_the_lowest_form_eV": 1.04}], "energy_above_the_lowest_form_eV": {"O1": 0.0, "O2": 0.39}, "neighbours_of_the_moving_ion": {"at_the_limiting_saddle": "1 Ta at 1.86 Å and 1 Gd at 2.21 Å", "nearest_other_atom_there": "O at 2.58 Å", "nearest_Ta_there_had_they_not_moved": "1.60 Å", "nearest_Ta_when_it_is_on_its_lattice_site": "1 at 1.94 Å"}, "by_the_learned_potential_alone": {"barrier_in_all_three_directions_without_size_correction_eV": null, "energies_along_the_limiting_hop_without_size_correction_eV": [0.0, 0.12, 0.34, 0.66, 0.94, 0.43, 0.07], "limiting_hop_bows_by_Å": 0.3}}, "ground_state": {"method": "r²SCAN", "program": "dft", "energy_above_hull_meV_per_atom": 0, "magnetic_order": "antiferromagnetic"}, "notes_on_the_results": {"notes": ["As the potential relaxes it in this supercell, without DFT, the vacancy is lowest at O1. It is 0.06 eV higher at O2.", "The barrier isn't corrected for the strain between the defect and its periodic copies, which is often worth 0.1 eV. The potential's correction, from a cell of 288 atoms (15.1 Å), wasn't applied, since the potential misses r²SCAN's energy for a form or saddle here by over 0.2 eV. By a sum over point charges, the charge's interaction with its copies makes the barrier too high by about 0.4 eV divided by the static permittivity, which wasn't calculated.", "The supercell's net moment is 0.0 μB with the vacancy at rest, and 0.0 at the saddle. Each was started from one pattern of spins, and other states of the spins or orbitals, which weren't searched, could shift the barrier.", "On the potential's vacancy and saddle, r²SCAN found forces of 0.16 eV/Å (rms). Relaxing them in r²SCAN moved atoms by up to 0.11 Å. That took 1 step for the vacancy and 2 steps for the saddle.", "Of 17 candidate hops, the potential has a finished band for 9. With no correction for the cell's size, it has the limiting hop's top at 0.94 eV. The lowest hops that this calculation left to the potential are one from O1 to O1, of 2.85 Å, with its top at 1.11 eV; one from O1 to O2, of 2.95 Å, at 1.39 eV; one from O1 to O2, of 3.13 Å, at 1.47 eV. Those with no finished band include one from O2 to O2, of 3.41 Å in the ac plane, whose roughly relaxed middle lies at 2.30 eV.", "The easiest path, which crosses the crystal along [101], takes 0.64 eV, by a calculation that rests partly on structures which only the potential relaxed.", "The potential's own barrier has no value, since the top of a hop that may decide the barrier changes from 0.80 to 0.44 eV between supercells of 72 and 288 atoms. Taken as they stand, its energies give 0.94 eV in this supercell. PET-OMat takes no spins as input, and learned mostly from parallel ones."]}, "run_times": {"this_property": ["The learned potential PET-OMat, relaxations and nudged elastic bands for a vacancy's hops, then single points of the smaller cell in MACE-MPA-0 (71 atoms, at least 9 paths, minima and saddles relaxed again with 287 atoms): 7.4 min on 16 vCPUs (AMD EPYC).", "The learned potential PET-OMat, finite-difference Hessian to precondition DFT's steps, 8 runs (71 atoms): 49 to 69 s each on 4 vCPUs (AMD EPYC), summing to 8.3 min.", "r²SCAN single point, 23 runs (71 atoms, 1 k-point, spin-polarised, charged cell): 43 to 68 s each on 4 vCPUs (AMD EPYC), summing to 21 min.", "Together these used 3.9 vCPU-hours."]}}